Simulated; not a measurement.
{"formula": "CaMgGe2O6", "space_group": "C2/c", "property": "dielectric response", "method": {"name": "r²SCAN perturbation theory, at 0 K", "program": "dft", "known_error": "In our tests against measurements, in r²SCAN, electronic permittivities of main-group and closed-shell compounds were typically 4% too high (65 crystals), and static ones under 20 were 4% off (85, mostly measured at room temperature)."}, "notes": ["The indices and the reflectance, at normal incidence, hold well below the gap and above the vibrations, and the polarisability is by Clausius and Mossotti's relation. A single permittivity is a mean over directions, and the single index and the reflectance follow from the mean electronic permittivity. The principal indices are listed lowest first, and the birefringence is their spread.", "Tensors have x along a and y in the plane of a and b, and a Born tensor is that of the atom at its site's listed position, with a row for each direction of the field. An element's sites are numbered in the structure's order.", "The listed frequencies are harmonic, at Γ and transverse, with each degenerate set given once. Stability away from Γ wasn't calculated.", "The remaining notes are on the crystal's structure and ground state.", "A crystal with this formula and space group has been made, but this one began from another, predicted structure, and needn't have the same arrangement of atoms.", "The gap in r²SCAN is typically 20 to 30% too narrow, by our tests."], "values": {"static_permittivity": 9.15, "electronic_permittivity": 3.17, "ionic_permittivity": 5.98, "refractive_index": 1.78, "principal_refractive_indices": [1.763, 1.772, 1.808], "birefringence": 0.044, "reflectance_below_the_gap": 0.079, "electronic_polarisability_Å3_per_formula_unit": 12.3, "static_permittivity_tensor": [[11.0, 0, -1.3], [0, 8.59, 0], [-1.3, 0, 7.82]], "electronic_permittivity_tensor": [[3.12, 0, 0.03], [0, 3.14, 0], [0.03, 0, 3.26]], "born_charges_e": [{"site": "Ca", "mean": 2.49, "tensor": [[2.4, 0, 0.14], [0, 2.73, 0], [0.17, 0, 2.32]]}, {"site": "Mg", "mean": 2.26, "tensor": [[2.34, 0, -0.01], [0, 2.19, 0], [0.01, 0, 2.24]]}, {"site": "Ge", "mean": 3.2, "tensor": [[3.07, 0.21, 0.07], [-0.18, 3.01, 0.26], [0.05, -0.3, 3.51]]}, {"site": "O1", "mean": -1.79, "tensor": [[-1.65, -0.47, -0.2], [-0.41, -2.0, -0.26], [-0.2, -0.11, -1.72]]}, {"site": "O2", "mean": -1.91, "tensor": [[-2.32, 0.01, -0.27], [0.15, -1.69, 0.03], [-0.22, 0.05, -1.71]]}, {"site": "O3", "mean": -1.87, "tensor": [[-1.47, -0.07, 0.34], [-0.08, -1.78, -0.56], [0.29, -0.6, -2.37]]}], "infrared_active_frequencies_cm-1": [139, 166, 184, 195, 214, 226, 241, 258, 274, 292, 303, 303, 345, 363, 372, 388, 410, 442, 487, 507, 560, 663, 707, 755, 791, 865, 867], "permittivity_that_each_adds": [0.51, 0.37, 0.08, 0.26, 0.75, 0.67, 0.0, 0.53, 0.02, 0.01, 0.0, 0.03, 0.52, 0.7, 0.05, 0.28, 0.05, 0.09, 0.24, 0.19, 0.02, 0.16, 0.11, 0.24, 0.0, 0.05, 0.06], "other_optical_frequencies_cm-1": [60, 114, 138, 146, 162, 175, 191, 210, 228, 252, 256, 271, 303, 308, 339, 363, 375, 394, 398, 435, 445, 489, 531, 554, 662, 699, 765, 799, 848, 861], "highest_polar_longitudinal_frequency_cm-1": 912}, "structure": {"cell": {"a": 9.822, "b": 9.624, "c": 5.257, "beta": 99.75}, "sites": [["Ca", "4e", 0, 0.0988, 0.25], ["Mg", "4e", 0, 0.7221, 0.25], ["Ge", "8f", 0.1973, 0.4098, 0.2764], ["O", "8f", 0.1113, 0.2781, 0.1023], ["O", "8f", 0.1238, 0.1036, 0.6614], ["O", "8f", 0.1467, 0.4329, 0.5918]], "relaxed_in": "r²SCAN", "starting_structure": "a calculated one from the Alexandria database"}, "ground_state": {"method": "r²SCAN", "program": "dft", "energy_above_hull_meV_per_atom": 70, "magnetic_order": "none"}, "notes_on_the_results": {"notes": ["Of the 5.98 that the ions add to the mean permittivity, 0.75 comes from the vibration at 214 cm⁻¹ (kinetic energy 41% O, 38% Mg and 15% Ca), 0.70 from that at 363 cm⁻¹ (78% O and 12% Ge) and 0.67 from that at 226 cm⁻¹ (69% Mg, 17% Ge and 11% O). The lowest vibration that adds 0.1 or more is at 139 cm⁻¹ (43% Ca, 31% Ge and 25% O), and adds 0.51. The polar vibrations' mean frequency, weighted by what each adds and taken over inverse squares, is 241 cm⁻¹.", "The lowest optical vibration's kinetic energy is 40% Ge, 36% Ca and 23% O, and the highest one's 85% O and 15% Ge.", "The structure's symmetry forbids piezoelectricity.", "The remaining notes are on the crystal's structure and ground state.", "The crystal lies 70 meV per atom above another structure of this formula, one from OQMD in space group C2/c too but with its atoms arranged differently."]}, "run_times": {"this_property": ["r²SCAN DFPT Γ-point phonons, permittivity and Born charges with their ground state (20 atoms, 40 k-points, further k-points of its own for the field's response): 80 s on 16 vCPUs (Intel Xeon)."]}}